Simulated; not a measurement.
{"formula": "Cd2CoBr6", "space_group": "P-31m", "property": "refractive index and optical absorption", "method": {"name": "r²SCAN+U+rVV10 by independent particles, moved to HSE06's gap, without excitons, local fields, phonons or spin–orbit coupling", "program": "dft", "known_error": "We have no test on magnets, and in our tests on 54 other crystals with direct gaps over 1.2 eV, it missed the refractive index measured below the gap by 3% on average."}, "notes": ["In a magnet one shift for all transitions is crude, and those within an ion's own shell, which colour many such crystals, are missing. Local fields would lower the index and the absorption most for light polarised perpendicular to its layers. In our tests on four layered semiconductors, that index less the one within the layers was 0.2 to 0.6 too high, so a large birefringence may be half the real one, and a small one many times too small or of the wrong sign.", "The onsets share the error of HSE06's gap. In our tests on 44 magnetic insulators of 3d metals, HSE06 missed the measured gap, mostly an edge of absorption, by 0.7 eV on average, and was usually too wide.", "The remaining notes are on the crystal's structure and ground state.", "In our tests on five chlorides and bromides, the gap in r²SCAN with a U was up to 1.5 eV too narrow.", "r²SCAN+U+rVV10 can choose the wrong magnetic order, or give one to a crystal that really has none."], "values": {"refractive_index_at_long_wavelengths": 1.99, "electronic_permittivity": 3.97, "refractive_index_at_589_nm": 2.05, "refractive_index_at_589_nm_by_polarisation": {"across c": 2.06, "along c": 2.01}, "birefringence_at_long_wavelengths": 0.048, "birefringence_at_589_nm": 0.053, "abbe_number": 25, "onset_of_direct_absorption_at_1_per_μm_eV": 3.82, "onset_above_band_gap_eV": 0.22, "onset_of_direct_absorption_at_10_per_μm_eV": 4.83, "direct_absorption_at_589_nm_per_μm": 0, "efficiency_of_an_ideal_solar_cell_0.5_μm_thick_by_direct_absorption_percent": 0.3}, "structure": {"cell": {"a": 6.776, "c": 6.232}, "sites": [["Cd", "2c", "1/3", "2/3", 0], ["Co", "1a", 0, 0, 0], ["Br", "6k", 0.3164, 0, 0.2432]], "relaxed_in": "r²SCAN+U+rVV10 (U = 2.3 eV on Co)", "starting_structure": "a calculated one, made by putting other elements into a structure from the Materials Project or the Crystallography Open Database and relaxing it with the learned potential PET-OMat"}, "ground_state": {"method": "r²SCAN+U+rVV10", "program": "dft", "energy_above_hull_meV_per_atom": 9, "magnetic_order": "antiferromagnetic"}, "notes_on_the_results": {"notes": ["Every transition is moved up by 0.85 eV, which makes the least direct gap 3.61 eV, as in HSE06. That is also its band gap, to within 0.02 eV.", "The transition across r²SCAN+U+rVV10's least direct gap is forbidden or nearly so: its Kane energy 2|p|²/m is under 0.01 eV. The first transition at that point whose mean Kane energy is 1 eV or more lies 0.45 eV higher.", "The polarisations' onsets lie close together: their spread, from where one reaches 1 per μm to where all do, is 0.03 eV.", "Up to 11 eV, the mean ε₂, smoothed by 0.1 eV, has peaks of 4.3 at 7.0 eV and 6.6 at 8.0 eV."]}, "run_times": {"this_property": ["HSE06 single point with band energies (18 atoms, 18 k-points, bands at 4 k-points, spin-polarised): 1.9 min on 16 vCPUs (Intel Xeon).", "r²SCAN+U+rVV10 single point with independent-particle optics (18 atoms, 75 k-points, 198 bands, k·p interpolation between the k-points, spin-polarised): 75 s on 16 vCPUs (Intel Xeon).", "r²SCAN+U+rVV10 single point with independent-particle optics (18 atoms, 75 k-points, 1 k-point for the optics, 48 empty bands, spin-polarised): 36 s on 16 vCPUs (Intel Xeon).", "Together these used 59 vCPU-minutes."]}}